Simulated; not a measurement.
{"material": "amorphous SiO₂/largely crystalline HfO₂ with an oxide layer of 50% Tb and 50% Ti", "family": "dipole layers between amorphous silica and largely crystalline hafnia", "design": {"dopant": "Tb", "codopant": "Ti", "share": 50}, "added_cations_1e14_per_cm2": {"Tb": 3.63, "Ti": 3.63}, "method": "Learned potentials made this structure. NEP89 quenched the two films, and PET-MAD relaxed them, and then, with every mass set to 25 u, melted the middle of the stack at 5000 K, held it at 3200 K for 4.5 ps, cooled it to 1400 K in 9 ps and then to 100 K, and relaxed it. r²SCAN in our DFT code at 500 eV (PAW, Γ point, dipole correction) then relaxed it for up to 12 steps, towards 0.12 eV/Å. Atoms tagged 0 stayed where the potentials put them, and those tagged 2 moved as one body. The undoped stacks' and crystalline oxides' values were calculated beforehand in our DFT code, with the same PAW files. A threshold shift is the vacuum step of a blank, which is the same stack with a layer of HfO₂, less this stack's. The learned potential is poor for open 4f shells, so it melted Y in place of Tb, and only the DFT relaxation tells the two apart. There Tb is trivalent, with its 4f electrons held in the core, so their levels are left out of the gap.", "check_against_measurements": "This method missed its check: for six elements, differences between mean shifts were 0.32 V off, where 0.25 was allowed and predicting no change gives 0.44. That supports a large change's direction, and not its size. The other quantities are unchecked. No measured shift was compared for Tb. Measured with Ti alone, in other stacks: about +0.25 V for 1 nm of its oxide (Maeng et al., Applied Physics Letters 96, 082905, 2010).", "limits": "There is no silicon channel, gate metal or fixed charge, and the layer was put at the interface by hand. The potentials have no explicit long-range electrostatics. PET-MAD's energies favour large dipoles more than r²SCAN's do, so it probably exaggerates differences between layers. The slab's free faces can set its gap. The melt's height is fixed by an assumed volume for each oxide, which the added thickness mostly repeats.", "note": "This is one small glass. Its step scatters from glass to glass by 0.6 to 1.2 V, depending on the layer, so only the mean of many is a prediction. A state's shares are as our DFT code divides it among the atoms, and another division would give other shares.", "caution": "Some of these results are doubtful; see the notes after them.", "zero_of_the_shifts": "The blank only adds HfO₂ to HfO₂, which should shift nothing, yet its vacuum step lies 0.26 ± 0.05 V from that of the stack with no layer, for an unknown cause. So the zero of these shifts is unsure by about that much, and those from the blank were mostly more negative than the measured ones. This layer's mean shift is negative from the blank and positive from the stack with no layer, so the calculation doesn't show which way it moves a threshold.", "threshold_shift_of_all_cells_V": {"mean": -0.234, "standard_error": 0.068, "cells": 128, "mean_from_the_stack_with_no_layer": 0.031}, "r2SCAN": {"vacuum_step_hafnia_less_silica_eV": -1.104, "slab_gap_eV": 3.063, "highest_filled_state_shares": {"Si": 0.0, "O": 0.94, "Hf": 0.03, "Tb": 0.03, "Ti": 0.01}, "lowest_empty_state_shares": {"Si": 0.01, "O": 0.21, "Hf": 0.02, "Tb": 0.01, "Ti": 0.76}, "threshold_shift_V": -1.038, "largest_force_left_eV_per_angstrom": 0.184, "dopants": {"Tb": {"effective_coordination_number": 5.62, "oxygen_bond_angstrom": 2.296, "share_of_its_oxygens_on_Si": 0.24, "share_of_its_oxygens_on_Hf": 0.65}, "Ti": {"effective_coordination_number": 4.72, "oxygen_bond_angstrom": 1.898, "share_of_its_oxygens_on_Si": 0.59, "share_of_its_oxygens_on_Hf": 0.35}}, "Si_O_Si_bridges": 41, "oxygens_on_one_Si": 14, "O_O_bonds": 0}, "structure_from_the_learned_potentials": {"cell_angstrom": [10.5, 10.5, 29.0], "elements": "Si Si O O O Si O Si Si O O Si O O Si O O O O O O Si O O Si Si Si Si O O O Si O O O O Si O Si O O O O O Si O O O Si O O Si O Si O O Si O O O Si O Si O O O O O Si O Si O Hf O Hf O O O O O O O O O Hf Hf Hf Hf O O O O O O O Hf Hf Hf O O O O O Hf Hf O O O O Hf O Hf O O O Hf O Hf Hf O Hf O O Hf O O O O Hf Hf Hf O Hf O O O O O Hf O Hf O O O O O Tb O Tb Ti Ti O Tb O Tb O O O O O O O O Ti Ti O", "tags": "1101001110111000010010110100001001100010000000110111110001011111001110111111111111212121212221121122212222212222121221221212122121211121211112221111111111111111111111", "positions_angstrom": [[9.151, 3.892, 15.634], [5.762, 7.557, 9.513], [6.332, 1.3, 5.186], [3.689, 4.463, 11.938], [5.314, 8.679, 8.394], [4.929, 1.329, 6.04], [4.546, 1.953, 11.8], [7.52, 3.822, 10.476], [3.664, 9.597, 13.537], [9.841, 3.925, 6.914], [5.891, 3.645, 10.442], [8.964, 1.221, 11.716], [1.119, 3.552, 11.459], [1.359, 10.039, 5.433], [8.41, 9.022, 7.381], [3.289, 8.158, 5.613], [5.456, 6.79, 6.41], [1.708, 5.68, 12.927], [3.045, 9.826, 7.626], [9.927, 9.384, 6.952], [4.529, 6.624, 10.019], [8.284, 3.799, 7.375], [2.383, 1.592, 10.291], [0.945, 1.129, 14.994], [10.483, 0.13, 6.078], [9.232, 7.878, 12.89], [7.74, 1.018, 5.961], [6.879, 6.454, 7.104], [4.402, 2.863, 6.12], [0.426, 1.409, 6.948], [10.363, 1.274, 10.897], [3.821, 6.833, 6.392], [3.861, 0.31, 5.35], [5.858, 3.891, 13.133], [0.023, 4.769, 15.374], [8.003, 7.577, 6.776], [0.567, 2.962, 7.34], [3.082, 6.84, 7.871], [0.959, 2.336, 10.386], [7.867, 2.301, 6.947], [8.279, 9.181, 8.973], [9.19, 0.723, 5.207], [6.716, 6.516, 8.724], [3.444, 5.372, 5.766], [4.472, 10.071, 8.399], [1.948, 3.514, 6.765], [9.426, 10.194, 15.769], [4.306, 10.461, 9.972], [2.856, 9.693, 5.996], [7.82, 4.449, 14.84], [7.71, 5.137, 11.392], [3.444, 5.821, 9.084], [6.555, 8.304, 10.709], [9.857, 0.971, 14.824], [8.104, 3.951, 8.967], [0.556, 2.949, 8.958], [3.469, 4.04, 6.716], [9.15, 8.18, 11.298], [7.447, 10.14, 6.743], [8.029, 8.682, 13.605], [5.018, 3.482, 11.799], [3.021, 0.069, 12.399], [2.085, 4.837, 11.606], [2.125, 0.11, 19.896], [3.98, 4.497, 8.221], [5.157, 0.792, 7.574], [2.221, 5.5, 10.107], [8.001, 0.039, 11.172], [3.567, 0.86, 11.109], [7.414, 4.981, 6.679], [8.007, 9.053, 10.552], [4.368, 5.045, 15.546], [7.507, 3.886, 18.808], [8.944, 4.169, 17.231], [8.026, 0.692, 19.812], [3.332, 2.647, 15.978], [6.16, 5.801, 19.163], [4.096, 1.164, 18.279], [9.104, 6.272, 13.266], [9.299, 2.585, 20.048], [4.883, 7.728, 15.401], [9.323, 0.934, 13.27], [2.433, 9.632, 23.805], [5.88, 1.125, 15.91], [2.431, 2.948, 22.279], [2.298, 1.032, 16.422], [5.93, 8.197, 22.285], [9.858, 6.027, 17.601], [4.181, 6.794, 21.799], [3.818, 4.499, 18.875], [9.432, 9.628, 23.81], [7.68, 9.316, 21.992], [2.43, 1.572, 23.752], [9.448, 8.161, 20.249], [1.248, 2.106, 17.749], [4.183, 0.283, 23.377], [0.731, 1.767, 19.62], [6.183, 0.104, 17.474], [2.431, 6.822, 23.755], [0.681, 9.315, 21.989], [0.684, 6.794, 21.798], [8.719, 5.58, 19.301], [0.681, 4.065, 21.987], [5.931, 2.949, 22.28], [7.682, 0.281, 23.378], [2.429, 4.38, 23.806], [7.679, 6.796, 21.799], [2.369, 2.829, 20.242], [4.18, 1.544, 21.796], [7.682, 5.532, 23.378], [0.684, 1.544, 21.794], [9.431, 2.948, 22.279], [10.028, 0.117, 19.493], [5.932, 4.377, 23.808], [7.466, 1.732, 18.274], [4.181, 5.532, 23.38], [7.682, 1.544, 21.795], [4.284, 6.397, 19.658], [0.682, 5.531, 23.377], [9.432, 6.819, 23.752], [7.674, 7.387, 19.52], [4.182, 4.066, 21.991], [7.821, 9.505, 18.451], [9.431, 8.198, 22.283], [1.115, 5.58, 18.114], [4.184, 9.318, 21.988], [9.431, 1.568, 23.748], [5.928, 0.222, 19.827], [2.432, 8.198, 22.282], [4.076, 9.88, 19.636], [0.682, 0.283, 23.375], [5.688, 8.043, 20.142], [4.226, 2.678, 19.536], [3.153, 9.916, 15.094], [5.931, 9.626, 23.814], [2.078, 6.8, 15.461], [9.432, 4.378, 23.806], [2.739, 8.101, 20.019], [3.196, 8.312, 16.494], [9.697, 7.192, 15.769], [0.79, 9.016, 19.379], [5.932, 1.566, 23.747], [7.682, 4.066, 21.989], [5.928, 6.817, 23.754], [10.207, 8.161, 17.909], [6.288, 3.987, 17.248], [2.589, 4.635, 16.9], [6.288, 6.661, 13.605], [5.836, 6.14, 16.818], [8.826, 8.739, 16.695], [7.442, 5.346, 13.198], [3.361, 8.108, 13.096], [3.9, 6.218, 13.747], [8.191, 2.608, 11.352], [5.485, 3.081, 15.364], [0.217, 8.1, 13.51], [3.831, 6.764, 17.738], [6.985, 9.17, 16.045], [7.784, 7.11, 17.472], [9.158, 2.315, 15.404], [5.311, 9.8, 13.571], [4.65, 9.229, 17.801], [6.07, 3.132, 20.169], [0.475, 6.564, 14.489], [6.354, 8.596, 14.388], [1.935, 9.556, 17.486]]}, "structure_after_r2SCAN": {"cell_angstrom": [10.5, 10.5, 29.0], "elements": "Si Si O O O Si O Si Si O O Si O O Si O O O O O O Si O O Si Si Si Si O O O Si O O O O Si O Si O O O O O Si O O O Si O O Si O Si O O Si O O O Si O Si O O O O O Si O Si O Hf O Hf O O O O O O O O O Hf Hf Hf Hf O O O O O O O Hf Hf Hf O O O O O Hf Hf O O O O Hf O Hf O O O Hf O Hf Hf O Hf O O Hf O O O O Hf Hf Hf O Hf O O O O O Hf O Hf O O O O O Tb O Tb Ti Ti O Tb O Tb O O O O O O O O Ti Ti O", "tags": "1101001110111000010010110100001001100010000000110111110001011111001110111111111111212121212221121122212222212222121221221212122121211121211112221111111111111111111111", "positions_angstrom": [[9.334, 3.812, 15.466], [5.755, 7.55, 9.509], [6.332, 1.3, 5.186], [3.667, 4.365, 11.755], [5.314, 8.679, 8.394], [4.929, 1.329, 6.04], [4.534, 1.889, 11.806], [7.48, 3.796, 10.43], [3.703, 9.483, 13.354], [9.841, 3.925, 6.914], [5.871, 3.533, 10.345], [8.924, 1.221, 11.672], [1.075, 3.498, 11.435], [1.359, 10.039, 5.433], [8.41, 9.022, 7.381], [3.289, 8.158, 5.613], [5.456, 6.79, 6.41], [1.77, 5.624, 12.796], [3.045, 9.826, 7.626], [9.927, 9.384, 6.952], [4.522, 6.608, 10.015], [8.284, 3.799, 7.375], [2.372, 1.573, 10.26], [1.027, 1.055, 14.745], [10.483, 0.13, 6.078], [9.34, 7.791, 12.802], [7.74, 1.018, 5.961], [6.879, 6.454, 7.104], [4.402, 2.863, 6.12], [0.426, 1.409, 6.948], [10.311, 1.228, 10.827], [3.821, 6.833, 6.392], [3.861, 0.31, 5.35], [5.82, 3.942, 12.999], [0.218, 4.546, 14.991], [8.003, 7.577, 6.776], [0.567, 2.962, 7.34], [3.082, 6.84, 7.871], [0.931, 2.282, 10.362], [7.867, 2.301, 6.947], [8.279, 9.181, 8.973], [9.19, 0.723, 5.207], [6.716, 6.516, 8.724], [3.444, 5.372, 5.766], [4.472, 10.071, 8.399], [1.948, 3.514, 6.765], [9.523, 10.095, 15.54], [4.322, 10.458, 9.957], [2.856, 9.693, 5.996], [8.013, 4.221, 14.565], [7.625, 5.156, 11.273], [3.438, 5.817, 9.068], [6.554, 8.275, 10.718], [9.939, 0.937, 14.715], [8.104, 3.951, 8.967], [0.556, 2.949, 8.958], [3.469, 4.04, 6.716], [9.172, 8.193, 11.242], [7.447, 10.14, 6.743], [8.18, 8.552, 13.638], [5.002, 3.412, 11.704], [2.974, -0.021, 12.299], [2.076, 4.753, 11.485], [2.091, 0.254, 19.577], [3.98, 4.497, 8.221], [5.157, 0.792, 7.574], [2.171, 5.473, 10.022], [7.947, 0.032, 11.172], [3.546, 0.83, 11.076], [7.414, 4.981, 6.679], [7.992, 9.05, 10.543], [4.413, 5.009, 15.42], [7.566, 3.915, 18.608], [9.113, 4.281, 17.011], [7.984, 0.739, 19.55], [3.423, 2.592, 15.55], [6.154, 5.847, 18.934], [4.038, 1.145, 17.794], [9.202, 6.166, 13.059], [9.256, 2.717, 19.714], [4.873, 7.7, 15.178], [9.272, 1.001, 13.223], [2.375, 9.746, 23.477], [5.986, 1.043, 15.584], [2.372, 3.062, 21.952], [2.431, 1.034, 16.154], [5.872, 8.311, 21.957], [9.911, 6.082, 17.636], [4.123, 6.908, 21.471], [3.926, 4.337, 18.546], [9.374, 9.742, 23.482], [7.622, 9.43, 21.665], [2.372, 1.686, 23.424], [9.437, 8.215, 19.904], [1.367, 2.246, 17.414], [4.125, 0.397, 23.049], [0.724, 1.896, 19.271], [6.169, 0.1, 17.204], [2.373, 6.936, 23.427], [0.623, 9.429, 21.662], [0.626, 6.908, 21.47], [8.688, 5.596, 19.168], [0.623, 4.179, 21.659], [5.873, 3.063, 21.952], [7.624, 0.395, 23.05], [2.37, 4.494, 23.478], [7.621, 6.91, 21.471], [2.357, 2.912, 19.918], [4.122, 1.658, 21.468], [7.623, 5.646, 23.05], [0.625, 1.658, 21.466], [9.373, 3.062, 21.951], [9.989, 0.25, 19.163], [5.874, 4.491, 23.481], [7.42, 1.736, 18.012], [4.122, 5.646, 23.052], [7.624, 1.658, 21.467], [4.259, 6.205, 19.407], [0.624, 5.645, 23.049], [9.373, 6.933, 23.424], [7.577, 7.521, 19.284], [4.123, 4.18, 21.664], [7.622, 9.546, 18.45], [9.373, 8.312, 21.956], [1.183, 5.548, 17.973], [4.126, 9.432, 21.66], [9.373, 1.682, 23.42], [5.629, 0.427, 19.526], [2.374, 8.312, 21.954], [3.953, 9.793, 19.236], [0.624, 0.397, 23.048], [5.588, 8.13, 19.841], [4.235, 2.452, 19.286], [3.186, 9.829, 14.897], [5.872, 9.74, 23.486], [2.153, 6.671, 15.28], [9.374, 4.492, 23.479], [2.585, 8.197, 19.769], [3.195, 8.248, 16.276], [9.746, 6.916, 15.577], [0.737, 9.137, 19.091], [5.874, 1.68, 23.419], [7.624, 4.18, 21.662], [5.87, 6.931, 23.427], [10.263, 8.232, 17.552], [6.483, 4.066, 16.961], [2.582, 4.48, 16.668], [6.426, 6.579, 13.647], [5.872, 6.176, 16.62], [8.95, 8.508, 16.218], [7.544, 5.277, 13.093], [3.422, 7.998, 12.883], [4.021, 6.11, 13.575], [8.17, 2.623, 11.336], [5.612, 3.064, 15.173], [0.33, 7.975, 13.395], [3.838, 6.744, 17.572], [7.022, 9.086, 15.883], [7.869, 7.152, 17.294], [9.328, 2.215, 15.495], [5.346, 9.715, 13.358], [4.69, 9.175, 17.461], [6.031, 3.18, 19.856], [0.626, 6.348, 14.268], [6.389, 8.547, 14.247], [2.049, 9.562, 17.319]]}, "notes_on_the_results": {"known_limit": "Where our DFT code holds a lanthanide's 4f shell in the core, it uses pslibrary's PAW files with an added f projector. That projector was set by agreement with VASP, so a repeat in VASP isn't wholly independent. "}, "run_times": ["melt and quench of 2 cells with the learned potential PET-MAD, 64 runs (166 atoms): 2,041 to 7,983 s each on 4 vCPUs (AMD EPYC, Intel Xeon).", "r²SCAN relaxation in our DFT code, 128 runs (166 atoms): 125 to 1,268 s each on 16 vCPUs (AMD EPYC, Intel Xeon).", "HSE06 single point in our DFT code, 4 runs (166 atoms): 578 to 921 s each on 16 vCPUs (AMD EPYC, Intel Xeon)."]}